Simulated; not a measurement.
{"formula": "Ta4Ir", "space_group": "I4/m", "property": "optical response and colour of a metal", "method": {"name": "r²SCAN", "program": "dft", "known_error": "In our tests on 21 metals, its reflectance near 633 nm missed the measured one by 4 percentage points in the median, but by 19 to 28 in copper, TiN and AuAl₂, and in an earlier test by 38 in VN."}, "notes": ["The spectrum is that of independent particles, without local fields or spin–orbit coupling. The free electrons' damping isn't calculated, but taken as 0.1 eV. The transitions between bands are smeared by 0.1 eV, and their lifetimes, which would smooth peaks and dips, are left out.", "A reflectance is a flat surface's at normal incidence, and the colour is that of its mirror reflection in daylight. They and ε are means over polarisations. The film is free-standing and has that mean ε, and the sunlight is AM1.5G. The sphere is far smaller than the wavelength, and a value for a range is a mean over photon energy.", "The lowest plasmon is taken as the first energy at which ε₁ rises through zero with an ε₂ under 2, or under 5 if that zero is sharp. The strongest peak of energy loss can lie far higher. Over 8 eV ε₁ often grazes zero, so the plasmon can be many eV wide, and another zero could have counted. Its energy hasn't been tested against measurement."], "values": {"unscreened_plasma_energy_of_free_electrons_eV": 4.96, "least_unscreened_plasma_energy_over_polarisations_eV": 4.85, "polarisation_of_plasmon_and_onset": "none, as they are those of the mean ε", "lowest_plasmon_eV": 22.84, "interband_onset_eV": null, "reflectance_percent": {"450 nm": 58, "550 nm": 61, "633 nm": 62, "650 nm": 62}, "permittivity_at_633_nm": {"ε1": -5.1, "ε2": 28}, "interband_ε2": {"0.5 eV": 120, "0.75 eV": 68, "1 eV": 54, "1.25 eV": 44, "1.5 eV": 33, "2 eV": 27, "3 eV": 16, "5 eV": 13}, "plasmonic_quality_−ε1/ε2_at_633_nm": 0.18, "colour_CIELAB": {"L*": 82, "a*": -1, "b*": 3, "C*": 3}, "sunlight_absorbed_by_an_opaque_piece_percent": 34, "daylight_through_a_10_nm_film_percent": 17, "width_of_hyperbolic_range_eV": 0.0, "absorption_of_a_small_sphere_in_water_um2_per_um3": {"400 to 700 nm": 12, "700 to 1350 nm": 3.7}, "mean_interband_ε2_from_800_to_2500_nm": 58}, "structure": {"cell": {"a": 7.172, "c": 3.325}, "sites": [["Ta", "8h", 0.2022, 0.4009, 0], ["Ir", "2a", 0, 0, 0]], "relaxed_in": "r²SCAN", "starting_structure": "a calculated one from the Alexandria database"}, "ground_state": {"method": "r²SCAN", "program": "dft", "energy_above_hull_meV_per_atom": 94, "magnetic_order": "none"}, "notes_on_the_results": {"notes": ["The free electrons' plasma energy is 4.96 eV (4.9 across c and 5.2 along c). The mean ε₁ first rises through zero at 3.74 eV, but with an ε₂ of 12 that is too damped to count as a plasmon. The lowest zero that is sharp, or has little loss, is the plasmon at 22.84 eV.", "The mean ε₂ of the transitions between bands is already over 1 at 0.3 eV, the lowest energy that is looked at, so no onset is given. A clear window, in which it stays under 1 just above the plasmon, is looked for only where the plasmon lies under 5 eV.", "At 633 nm, by axis, ε is −0.85 + 24i across c and −14 + 35i along c. Depending on the polarisation, it reflects 57% across c and 70% along c, a contrast of 12 points by the unrounded values.", "The absorption of a small sphere of it in water has no strong, clear peak between 0.5 and 5 eV, but rises to 37 μm² per μm³ by 5 eV. The sphere's plasmon needs ε₁ near −3.5 and a small ε₂.", "From 4.56 eV to 5.30 eV, ε₁ is negative for one polarisation and positive for another, and that is the widest of several such stretches. But to count as hyperbolic it has to be larger in size than ε₂ in both, and no such range is 0.05 eV wide. Within that stretch it comes nearest at 4.76 eV, where ε is −1.1 + 14i across c and 1.9 + 11i along c."]}, "run_times": {"this_property": ["r²SCAN single point with independent-particle optics (5 atoms, 648 k-points, 87 bands, k·p interpolation between the k-points): 44 s on 4 vCPUs (Intel Xeon)."]}}